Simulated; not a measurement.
{"formula": "Pu", "space_group": "P2_1/m", "property": "relaxed structure and formation energy", "method": {"name": "r²SCAN", "program": "dft", "known_error": "On elements in our tests, it missed measured volumes by 1.5% on average."}, "notes": ["DFT took every step of the relaxation. No distortion of lower symmetry was looked for, except any that an order of spins or orbitals brings, so the crystal may be unstable against one.", "The values with spin–orbit coupling rest on a further run, with no atom moved and the spins started along c. All the others leave it out.", "The hull is built from a list of measured and predicted phases of these elements, in the same method. Most of those were relaxed by a learned potential and then loosely by DFT, which in a few left the potential's cell as it was.", "In our tests the cohesive energies of Th to Cm missed by up to 1 eV per atom.", "The density takes Pu's mass number as 244.", "The states at the Fermi level are averaged over about 0.1 eV.", "A label such as Pu1 counts that element's sites, in the structure's order.", "A partly filled 5f shell has several states in r²SCAN, and a calculation can end in one that is up to 0.1 eV per atom above the lowest, with another gap and another ranking of the magnetic orders. In our tests, r²SCAN's volumes for metals with moments on plutonium ran from 6% too small to 10% too large.", "The moments on plutonium are the spins alone, without the orbital moment, which opposes the spin and is usually as large or larger. The real moments on plutonium, and their order, may be quite different, and in many such metals they vanish. With five 5f electrons plutonium's real moment is about 1 μB at most, and with six it is zero, so a larger spin here doesn't mean a larger real moment.", "Plutonium has no stable isotope, so this crystal is radioactive.", "DFT can miss strong correlation in the 5f bands of plutonium, so the real states at the Fermi level may be quite different.", "r²SCAN can give a metal moments that are too large, or that the real one lacks, and can choose the wrong order."], "caution": "Some of these results are doubtful; see the notes after them.", "values": {"formation_energy_eV_per_atom": -0.036, "energy_above_hull_meV_per_atom": 0, "cohesive_energy_eV_per_atom": 3.28, "band_gap_eV": 0.0, "states_at_fermi_level_per_eV_per_atom": 1.92, "unenhanced_sommerfeld_coefficient_mJ_per_K2_per_mol_of_atoms": 4.52, "density_g_per_cm3": 16.65, "volume_Å3_per_atom": 24.35, "magnetic_order": "antiferromagnetic", "kind_of_order_is_decided_in_this_method": true, "net_moment_μB_per_formula_unit": 0.0, "formation_energy_with_spin_orbit_eV_per_atom": -0.033, "band_gap_with_spin_orbit_eV": 0.0, "states_at_fermi_level_with_spin_orbit_per_eV_per_atom": 2.0, "dimensions_of_bonding": 3, "is_polar": false, "nearest_neighbours_Å": {"Pu–Pu": 3.17}, "neighbours": {"Pu1, Pu2, Pu3, Pu4, Pu5, Pu6, Pu7 and Pu8": "12 Pu at 3.17 to 3.32 Å [cuboctahedron]"}}, "measured": ["The calculation began from the structure of COD 1525989 (Physical Review B 63, 1741111, 2001).", "Measured on Pu (δ (fcc), Fm-3m): Sommerfeld coefficient 53 mJ/(K²·mol of atoms) (extrapolated to pure δ-Pu from Al-stabilized δ-Pu, low-temperature specific heat).", "Measured on Pu (δ, Fm-3m): Sommerfeld coefficient 53 mJ/(K²·mol of atoms).", "Measured on Pu (γ, orthorhombic, Fddd): band gap 0 eV (metallic, no gap).", "Measured on Pu (phase not stated): band gap 0 eV (metallic, no gap).", "Measured on Pu (α, monoclinic, P21/m): density 19.84 g/cm³.", "Measured on Pu (α (monoclinic), P21/m): density 19.86 g/cm³ (294 K).", "Measured on Pu (Fm-3m): volume 24.89 Å³/atom (diffraction)."], "structure": {"cell": {"a": 6.382, "b": 4.72, "c": 13.307, "beta": 103.68}, "sites": [["Pu", "2e", -0.2218, 0.25, 0.3119], ["Pu", "2e", 0.0333, 0.25, 0.8091], ["Pu", "2e", 0.1542, 0.25, 0.0636], ["Pu", "2e", 0.4084, 0.25, 0.5629], ["Pu", "2e", 0.2774, 0.25, 0.3127], ["Pu", "2e", 0.6514, 0.25, 0.064], ["Pu", "2e", 0.5363, 0.25, 0.8145], ["Pu", "2e", 0.9032, 0.25, 0.5597]], "relaxed_in": "r²SCAN", "before_relaxation": {"source": "a measured one from the Crystallography Open Database", "space_group": "P2_1/m", "cell": {"a": 6.186, "b": 4.826, "c": 10.972, "beta": 101.79}, "sites": [["Pu", "2e", 0.0281, 0.25, 0.3497], ["Pu", "2e", 0.161, 0.25, 0.8435], ["Pu", "2e", 0.1725, 0.25, 0.0698], ["Pu", "2e", 0.3655, 0.25, 0.6594], ["Pu", "2e", 0.4686, 0.25, 0.379], ["Pu", "2e", 0.6293, 0.25, 0.1042], ["Pu", "2e", 0.7296, 0.25, 0.8283], ["Pu", "2e", 0.8395, 0.25, 0.5431]]}}, "notes_on_the_results": {"notes": ["The crystal's relaxation moved far from the starting structure.", "Its volume ends 21% larger and its cell's c ends 21% longer than in the measured structure from which it began, which is beyond the usual error.", "The crystal's structure is within 0.1 Å of space group I4/mmm.", "Started from a learned potential's guess instead, DFT relaxes the crystal into another form, which isn't clearly lower.", "The formation energy is relative to distorted δ-Pu (not its usual form, antiferromagnetic in r²SCAN, unlike the real metal).", "Another structure of this formula, one from the Materials Project in space group C2/m, lies 11 meV per atom above the crystal."]}, "run_times": {"relaxation_and_ground_state": ["The learned potential PET-OMat, first guess at the structure, which DFT may not use (16 atoms): 10 s on 4 vCPUs (AMD EPYC).", "r²SCAN single point, with its SCF unconverged (16 atoms, 36 k-points, spin-polarised): 5.1 min on 4 vCPUs (AMD EPYC).", "r²SCAN single point, 44 runs (16 atoms, spin-polarised): from 82 s (100 k-points, light settings) to 19 min (105 k-points, light settings) on 16 vCPUs, summing to 4.1 h.", "r²SCAN single point (16 atoms, 32 k-points, spin-polarised): 5.8 min on 4 vCPUs (AMD EPYC).", "r²SCAN single point, 3 runs (spin-polarised): from 16 min (16 atoms, 240 k-points) to 30 min (32 atoms, 50 k-points, light settings) on 32 vCPUs (Intel Xeon), summing to 68 min.", "r²SCAN relaxation, with its SCF unconverged, 3 runs (16 atoms, spin-polarised): from 2.6 min (48 k-points) to 20 min (150 k-points, 6 steps) on 16 vCPUs, summing to 34 min.", "r²SCAN relaxation, unconverged (16 atoms, 150 k-points, spin-polarised, 40 steps): 3.3 h on 32 vCPUs (AMD EPYC).", "r²SCAN relaxation, 14 runs (16 atoms, spin-polarised): from 3.9 min (50 k-points, 6 steps) to 73 min (108 k-points, 31 steps) on 16 vCPUs, summing to 6.8 h.", "r²SCAN relaxation (16 atoms, 120 k-points, spin-polarised, 13 steps): 1.7 h on 32 vCPUs (Intel Xeon).", "r²SCAN single point with band energies (16 atoms, 240 k-points, bands at 174 k-points, spin-polarised): 12 min on 16 vCPUs (AMD EPYC).", "r²SCAN single point with density of states (16 atoms, 50 k-points, 400-point k-mesh for the density of states, spin-polarised): 4.0 min on 16 vCPUs (AMD EPYC).", "r²SCAN+SOC single point with density of states (16 atoms, 50 k-points, 400-point k-mesh for the density of states): 51 min on 16 vCPUs (AMD EPYC).", "Together these used 400 vCPU-hours."]}}